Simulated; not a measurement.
{"formula": "BaSr6Ca3", "space_group": "P-1", "property": "electric field gradients and quadrupole couplings", "method": {"name": "r²SCAN", "program": "dft", "known_error": "In our tests on 74 crystals, none a known magnet or with a U, 83 quadrupole couplings lay typically 10% from the measured ones, but small ones can be far off, and in four salts with nearly degenerate d orbitals Fe's Mössbauer splittings were mostly 1.6 to 3 times too large."}, "notes": ["The gradients are for atoms at rest. Vzz is the tensor's principal value of largest size. A coupling is the size of eQVzz/h, for the isotope's tabulated quadrupole moment Q (Stone, IAEA, INDC(NDS)-0833, 2021). A site's number counts its element's sites in the structure's order."], "caution": "Some of these results are doubtful; see the notes after them.", "structure": {"cell": {"a": 8.514, "b": 9.342, "c": 14.699, "alpha": 96.58, "beta": 106.7, "gamma": 103.03}, "sites": [["Ba", "1a", 0, 0, 0], ["Ba", "1b", 0, 0, 0.5], ["Sr", "2i", 0.1003, 0.5911, 0.3951], ["Sr", "2i", 0.2007, 0.2034, 0.8009], ["Sr", "2i", 0.2984, 0.8035, 0.1983], ["Sr", "2i", 0.3032, 0.803, 0.7044], ["Sr", "2i", 0.3974, 0.3968, 0.0991], ["Sr", "2i", 0.4042, 0.3996, 0.5979], ["Ca", "1d", 0.5, 0, 0], ["Ca", "1f", 0.5, 0, 0.5], ["Ca", "2i", 0.0999, 0.599, 0.9016], ["Ca", "2i", 0.2007, 0.2005, 0.2987]], "relaxed_in": "r²SCAN", "starting_structure": "a calculated one from the Alexandria database"}, "values": {"sites": {"Ba1": {"Vzz_1e21_V_per_m2": 3.18, "asymmetry": 0.52, "isotope": "137Ba", "quadrupole_coupling_size_MHz": 18.1, "highest_NQR_line_MHz": 9.47}, "Ba2": {"Vzz_1e21_V_per_m2": 2.07, "asymmetry": 0.81, "isotope": "137Ba", "quadrupole_coupling_size_MHz": 11.8, "highest_NQR_line_MHz": 6.53}, "Sr1": {"Vzz_1e21_V_per_m2": -0.55, "asymmetry": 0.88, "isotope": "87Sr", "quadrupole_coupling_size_MHz": 4.07, "highest_NQR_line_MHz": 0.634}, "Sr2": {"Vzz_1e21_V_per_m2": 0.85, "asymmetry": 0.84, "isotope": "87Sr", "quadrupole_coupling_size_MHz": 6.3, "highest_NQR_line_MHz": 0.988}, "Sr3": {"Vzz_1e21_V_per_m2": 0.98, "asymmetry": 0.7, "isotope": "87Sr", "quadrupole_coupling_size_MHz": 7.24, "highest_NQR_line_MHz": 1.16}, "Sr4": {"Vzz_1e21_V_per_m2": -1.12, "asymmetry": 0.74, "isotope": "87Sr", "quadrupole_coupling_size_MHz": 8.26, "highest_NQR_line_MHz": 1.31}, "Sr5": {"Vzz_1e21_V_per_m2": 1.24, "asymmetry": 0.6, "isotope": "87Sr", "quadrupole_coupling_size_MHz": 9.12, "highest_NQR_line_MHz": 1.47}, "Sr6": {"Vzz_1e21_V_per_m2": -0.89, "asymmetry": 0.59, "isotope": "87Sr", "quadrupole_coupling_size_MHz": 6.59, "highest_NQR_line_MHz": 1.07}, "Ca1": {"Vzz_1e21_V_per_m2": -0.3, "asymmetry": 0.82, "isotope": "43Ca", "quadrupole_coupling_size_MHz": 0.3, "highest_NQR_line_MHz": 0.06}, "Ca2": {"Vzz_1e21_V_per_m2": 0.28, "asymmetry": 0.89, "isotope": "43Ca", "quadrupole_coupling_size_MHz": 0.28, "highest_NQR_line_MHz": 0.055}, "Ca3": {"Vzz_1e21_V_per_m2": 0.14, "asymmetry": 0.66, "isotope": "43Ca", "quadrupole_coupling_size_MHz": 0.143, "highest_NQR_line_MHz": 0.029}, "Ca4": {"Vzz_1e21_V_per_m2": -0.28, "asymmetry": 0.77, "isotope": "43Ca", "quadrupole_coupling_size_MHz": 0.277, "highest_NQR_line_MHz": 0.056}}}, "ground_state": {"method": "r²SCAN", "program": "dft", "energy_above_hull_meV_per_atom": 28, "magnetic_order": "ferromagnetic", "kind_of_order_is_decided_in_this_method": false}, "notes_on_the_results": {"notes": ["The run for the nuclei lost most of the crystal's weak moments, so its values aren't those of the magnetic state.", "At Sr1, Sr2, Sr3, Sr4, Sr5, Sr6, Ca1, Ca2, Ca3 and Ca4, a coarser mesh of k-points may change the gradient by up to a quarter, or by 0.04 × 10²¹ V/m² where it is small.", "Where the asymmetry is near 1, Vzz's sign and axis say little.", "The remaining notes are on the crystal's structure and ground state.", "The magnetic order is undecided, since no order with opposed spins was tried. DFT often gives a metal weak moments that the real one lacks, so this one's may not be real."]}, "run_times": {"this_property": ["r²SCAN single point with electric field gradients, 2 runs (20 atoms, spin-polarised): 17 min (90 k-points) and 28 min (192 k-points) on 16 vCPUs (AMD EPYC)."]}}